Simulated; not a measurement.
{"formula": "Pd3Sn2Ge", "space_group": "P2_1/m", "property": "band gap", "method": {"name": "HSE06, without phonons or spin–orbit coupling", "program": "dft", "known_error": "In our tests HSE06 closed several narrow gaps, of up to 0.3 eV, and an optical one of 0.75 eV. A zero can also be false where the real crystal has a lower symmetry."}, "values": {"band_gap_eV": 0.0, "band_gap_with_spin_orbit_eV": null}, "structure": {"cell": {"a": 6.422, "b": 3.59, "c": 9.811, "beta": 102.46}, "sites": [["Pd", "2e", 0.0844, 0.25, 0.1929], ["Pd", "2e", 0.2779, 0.25, 0.8199], ["Pd", "2e", 0.2938, 0.25, 0.5022], ["Sn", "2e", 0.5115, 0.25, 0.2985], ["Sn", "2e", 0.7299, 0.25, 0.9657], ["Ge", "2e", 0.9617, 0.25, 0.6183]], "relaxed_in": "r²SCAN", "starting_structure": "a calculated one from the Alexandria database"}, "ground_state": {"method": "r²SCAN", "program": "dft", "energy_above_hull_meV_per_atom": 63, "band_gap_eV": 0.0, "band_gap_with_spin_orbit_eV": 0.0, "magnetic_order": "none"}, "notes_on_the_results": {"notes": ["HSE06 with spin–orbit coupling wasn't run, since so plain a metal would have no gap with it either."]}, "run_times": {"this_property": ["HSE06 single point with band energies (12 atoms, 80 k-points, bands at 8 k-points): 1.7 min on 16 vCPUs (Intel Xeon)."]}}